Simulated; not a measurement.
{"formula": "Ba2SrO3", "space_group": "Immm", "property": "phonon spectrum", "method": {"name": "harmonic phonons by finite displacements in r²SCAN", "program": "The DFT code for the forces and phonopy 4.13 for the interpolation, with our own scripts for the force constants and sums", "known_error": "In our tests of r²SCAN on insulators without moments, the highest optical frequency at Γ, without any longitudinal shift, was typically 1.3% from the measured one (91 crystals) and the entropy at 298 K 1.2% (62), with nine in ten within about 6 and 4%, but one soft polar mode was 30% too low."}, "notes": ["The force constants are from frozen waves at 12 distinct wavevectors, on a superlattice that is at least 13 Å across.", "The LO–TO splitting is from Born charges and ε∞ found by perturbation theory with r²SCAN.", "The optical frequencies at Γ are without the shift of the longitudinal modes.", "The sums over the modes are given whether or not the crystal survives to each temperature, and leave out anharmonicity and thermal expansion.", "An instability between the calculated wavevectors could be missed, as could a weak one to a uniform strain.", "The Debye temperature is that of a Debye spectrum with the same mean frequency, and can lie far from the usual one, which rests on the sound waves.", "The dispersion's lines are in the reciprocal axes of the conventional cell, and run from Γ up to the wave that doubles the primitive cell. A point with * is interpolated, which is least sure for the lowest branches, and can make a real mode imaginary. At ζ = 0 the longitudinal modes have their shift for that direction.", "Wavevectors q are in the reciprocal axes of the conventional cell.", "The remaining notes are on the crystal's structure and ground state.", "The gap in r²SCAN is typically 20 to 30% too narrow, by our tests."], "structure": {"cell": {"a": 3.813, "b": 5.417, "c": 11.556}, "sites": [["Ba", "4i", 0, 0, 0.3346], ["Sr", "2a", 0, 0, 0], ["O", "2d", 0.5, 0, 0.5], ["O", "4j", 0.5, 0, 0.154]], "relaxed_in": "r²SCAN", "starting_structure": "a calculated one from the Alexandria database"}, "values": {"has_imaginary_modes": false, "highest_frequency_cm-1": 433, "optical_frequencies_at_gamma_cm-1": [74, 86, 102, 120, 125, 131, 139, 140, 172, 186, 211, 242, 247, 316, 329], "highest_longitudinal_frequency_at_gamma_cm-1": 433, "frequencies_at_zone_boundary_cm-1": {"q = (0, 0, 1)": [51, 55, 69, 71, 88, 95, 119, 121, 130, 151, 160, 169, 184, 201, 240, 242, 384, 425], "q = (0, 1/2, 1/2)": [60, 64, 64, 70, 85, 91, 123, 142, 169, 178, 186, 189, 206, 239, 248, 359, 399, 411], "q = (1/2, 1/2, 0)": [68, 72, 86, 97, 105, 134, 134, 157, 177, 180, 195, 228, 242, 244, 246, 315, 326, 405], "q = (1/2, 0, 1/2)": [71, 84, 85, 93, 95, 102, 134, 147, 156, 161, 176, 190, 196, 207, 238, 246, 325, 356]}, "dispersion_cm-1": {"(ζ, 0, 0)": {"ζ = 0": [0, 0, 0, 74, 98, 102, 120, 125, 131, 140, 172, 186, 211, 234, 242, 316, 329, 425], "ζ = 1/4*": [46, 49, 94, 96, 108, 110, 113, 135, 145, 161, 175, 205, 215, 228, 231, 283, 291, 416], "ζ = 1/2": [67, 85, 89, 92, 94, 102, 135, 146, 158, 163, 179, 187, 208, 219, 229, 262, 280, 373], "ζ = 3/4*": [67, 67, 75, 77, 93, 122, 124, 136, 139, 165, 168, 188, 201, 210, 235, 282, 350, 352], "ζ = 1": [51, 55, 69, 71, 88, 95, 119, 121, 130, 151, 160, 169, 184, 201, 240, 242, 384, 425]}, "(0, ζ, 0)": {"ζ = 0": [0, 0, 0, 74, 86, 120, 124, 125, 131, 139, 172, 186, 211, 219, 247, 316, 329, 432], "ζ = 1/4*": [37, 38, 71, 72, 89, 97, 98, 146, 148, 154, 179, 193, 217, 236, 248, 341, 356, 424], "ζ = 1/2": [60, 62, 64, 71, 79, 90, 118, 160, 161, 161, 180, 199, 206, 240, 246, 356, 401, 411], "ζ = 3/4*": [55, 60, 63, 64, 87, 94, 129, 142, 147, 158, 171, 177, 191, 221, 242, 292, 390, 427], "ζ = 1": [51, 55, 69, 71, 88, 95, 119, 121, 130, 151, 160, 169, 184, 201, 240, 242, 384, 425]}, "(0, 0, ζ)": {"ζ = 0": [0, 0, 0, 74, 86, 102, 120, 131, 139, 140, 156, 186, 211, 242, 247, 316, 317, 433], "ζ = 1/4*": [19, 20, 35, 71, 89, 103, 116, 126, 143, 144, 156, 183, 210, 242, 247, 279, 345, 432], "ζ = 1/2": [34, 37, 66, 67, 93, 98, 114, 114, 151, 151, 153, 177, 207, 233, 242, 246, 365, 430], "ζ = 3/4*": [45, 54, 60, 85, 87, 95, 109, 118, 143, 153, 157, 179, 188, 203, 242, 242, 379, 427], "ζ = 1": [51, 55, 69, 71, 88, 95, 119, 121, 130, 151, 160, 169, 184, 201, 240, 242, 384, 425]}}, "density_of_states": {"bin_width_cm-1": 25, "percent_of_modes": [0, 2, 11, 14, 9, 9, 12, 8, 8, 10, 1, 2, 2, 3, 3, 3, 3, 0]}, "mean_frequency_cm-1": 178, "mean_frequency_by_element_cm-1": {"Ba": 98, "Sr": 129, "O": 248}, "debye_temperature_of_the_mean_frequency_K": 342, "widest_gap_cm-1": 0, "zero_point_energy_meV_per_atom": 33.1, "vibrational_free_energy_meV_per_atom": {"50 K": 33, "100 K": 29, "200 K": 9, "298 K": -20, "600 K": -154, "1000 K": -390}, "vibrational_entropy_J_per_K_mol_atoms": {"50 K": 3.8, "100 K": 11.6, "200 K": 24.5, "298 K": 33.4, "600 K": 50.2, "1000 K": 62.8}, "isochoric_heat_capacity_J_per_K_mol_atoms": {"50 K": 7.4, "100 K": 15.3, "200 K": 21.3, "298 K": 23.1, "600 K": 24.5, "1000 K": 24.8}, "isochoric_specific_heat_at_298_K_J_per_g_K": 0.338, "mean_on_site_force_constant_N_per_m": {"Ba": 93, "Sr": 98, "O": 64}, "rms_displacement_along_one_axis_at_298_K_Å": {"Ba": 0.093, "Sr": 0.09, "O": 0.108}, "rms_displacement_along_one_axis_at_0_K_Å": {"Ba": 0.038, "Sr": 0.042, "O": 0.069}, "rms_displacement_by_axis_at_298_K_Å": {"Ba": {"a": 0.093, "b": 0.091, "c": 0.094}, "Sr": {"a": 0.087, "b": 0.099, "c": 0.085}, "O": {"a": 0.107, "b": 0.111, "c": 0.106}}}, "ground_state": {"method": "r²SCAN", "program": "dft", "energy_above_hull_meV_per_atom": 21, "magnetic_order": "none"}, "notes_on_the_results": {"notes": ["The zone's boundary is listed only where a wave doubles the cell. The softest mode there has 100% of its kinetic energy on Ba, and moves the atoms mostly along a. Ba moves furthest.", "The spectrum has no gap wider than 6 cm⁻¹."]}, "run_times": {"this_property": ["r²SCAN single point, 32 runs: from 9 s (6 atoms, 128 k-points) to 20 s (12 atoms, 64 k-points) on 4 vCPUs (AMD EPYC), summing to 8.6 min.", "r²SCAN single point, 33 runs (24 atoms, 32 k-points): 10 to 23 s each on 16 vCPUs (AMD EPYC), summing to 6.9 min.", "r²SCAN DFPT permittivity and Born charges with their ground state (6 atoms, 128 k-points, further k-points of its own for the field's response): 19 s on 4 vCPUs (AMD EPYC).", "phonopy, phonon spectrum and thermal properties from given force constants (6 atoms): 4 s on 4 vCPUs (AMD EPYC).", "phonopy, phonon density of states from given force constants (6 atoms): 2 s on 4 vCPUs (AMD EPYC).", "phonopy, phonon dispersion from given force constants (6 atoms): 2 s on 4 vCPUs (AMD EPYC).", "Together these used 2.4 vCPU-hours."]}}